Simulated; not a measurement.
{"formula": "LiNO3", "space_group": "R-3c", "property": "surface energy and band edges", "of": {"face": "(1 0 -1 1)", "termination": "half a plane of LiO2, with NO at 0.98 Å beneath it as cut"}, "method": {"name": "r²SCAN on a slab, with HSE06 for the band edges that are marked so", "program": "dft", "known_error": "In our tests on ten faces, ionisation energies were on average 0.4 eV off in HSE06 and 0.8 in r²SCAN, and up to 1.1 and 1.7 too low (MgO), and seven faces' affinities 0.3 and 0.4 eV off on average, and up to 0.9 and 1.2; the surface energy is untested."}, "notes": ["The band edges are the crystal's own, and leave out the face's states in the gap.", "The cut leaves half of one plane on each side, and a face that ends in a whole plane can have very different values.", "The cut breaks 12.4 Li–O (2.14 Å) and 4.1 N–O (1.25 Å) bonds per nm², for the two new faces together.", "The slab is bare and stoichiometric. A learned potential (PET-OMat) chose its cut and starting positions, from which r²SCAN relaxed it, with its middle held. A reconstruction may have been missed.", "The remaining notes are on the crystal's structure and ground state.", "The gap in r²SCAN is typically 20 to 30% too narrow, by our tests."], "caution": "Some of these results are doubtful; see the notes after them.", "structure": {"cell": {"a": 4.676, "c": 14.959}, "sites": [["Li", "6b", 0, 0, 0], ["N", "6a", 0, 0, 0.25], ["O", "18e", 0.2675, 0, 0.25]], "relaxed_in": "r²SCAN", "starting_structure": "a calculated one from the Materials Project", "slab": {"atoms": 100, "thickness_A": 19.5, "surface_cell": {"a": 4.68, "b": 10.33, "gamma": 90.0}}}, "values": {"surface_energy_J_per_m2": 0.37, "ionisation_energy_eV": 7.41, "electron_affinity_eV": 3.74, "ionisation_energy_hse06_eV": 8.44, "electron_affinity_hse06_eV": 3.26, "gap_at_face_eV": 3.41, "filled_surface_states_above_valence_top_eV": 0.26, "tensile_surface_stress_averaged_over_directions_N_per_m": 0.0, "outer_atoms_move_out_from_slab_middle_A": {"O": {"least": -0.22, "greatest": -0.06}, "Li": -0.29}}, "ground_state": {"method": "r²SCAN", "program": "dft", "energy_above_hull_meV_per_atom": 0, "magnetic_order": "none"}, "notes_on_the_results": {"notes": ["Relaxing forms new N–O bonds of 1.26 Å in place of severed ones.", "It moves O atoms by up to 1.1 Å, so the values are of a face that has rearranged, and may no longer end as it was cut.", "Another cut of this face gives 0.41 J/m²."]}, "run_times": {"this_property": ["The learned potential PET-OMat, first guess at the structure, which DFT may not use (10 atoms): 15 s on 4 vCPUs (AMD EPYC).", "The learned potential PET-OMat, screening and relaxations of candidate slabs, 3 runs (at most 128 atoms): from 99 s (1 face) to 6.0 min (13 faces) on 16 vCPUs, summing to 10 min.", "r²SCAN relaxation in a fixed cell (40 atoms, 12 k-points, cell with vacuum, 5 steps): 21 s on 4 vCPUs (Intel Xeon 6975P-C).", "r²SCAN relaxation in a fixed cell, 7 runs (cell with vacuum): from 18 s (60 atoms, 8 k-points, 5 steps) to 38 s (100 atoms, 8 k-points, 6 steps) on 16 vCPUs (AMD EPYC), summing to 2.9 min.", "r²SCAN single point, 6 runs: from 3 s (10 atoms, 135 k-points) to 22 s (40 atoms, 15 k-points, cell with vacuum) on 4 vCPUs, summing to 74 s.", "r²SCAN single point, 10 runs (cell with vacuum): from 9 s (60 atoms, 6 k-points) to 40 s (100 atoms, 15 k-points) on 16 vCPUs (AMD EPYC), summing to 3.1 min.", "r²SCAN single point with band energies, 4 runs (cell with vacuum): from 21 s (60 atoms, 15 k-points, bands at 22 k-points) to 61 s (100 atoms, 12 k-points, bands at 29 k-points) on 16 vCPUs (AMD EPYC), summing to 3.2 min.", "r²SCAN single point with band energies, 2 runs (10 atoms, bands at 1 k-point): 4 s (4×4×4 k-mesh) and 5 s (108 k-points) on 4 vCPUs (AMD EPYC).", "HSE06 single point with band energies (10 atoms, 4×4×4 k-mesh, bands at 3 k-points): 11 s on 16 vCPUs (AMD EPYC).", "HSE06 single point, 4 runs (6 k-points, cell with vacuum): from 23 s (40 atoms) to 54 s (60 atoms) on 16 vCPUs, summing to 2.5 min.", "Together these used 6.0 vCPU-hours.", "These runs were for 4 cuts of its faces together."]}}